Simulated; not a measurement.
{"formula": "CdO", "space_group": "Fm-3m", "property": "sound speeds, the Debye temperature, and rough estimates of the thermal conductivity", "method": {"name": "Christoffel's equation for sound, starting from the crystal as relaxed in LAK", "program": "VASP 6.6.1", "run_in": "LAK", "by_quantity": ["Debye temperature, longitudinal speed of sound, transverse speed of sound: LAK, from the elastic constants"], "in_general": "The elastic constants, from strained cells in the ground state's own method, give the speeds and the Debye temperature. Cahill's model gives the conductivity of a glass, and Slack's formula a rough one for the crystal, with no scattering calculated and the anharmonicity guessed from Poisson's ratio. In our test on 51 measured crystals, with r²SCAN's elastic constants, Slack's was typically off by a factor of 2.6, either way. The ground state's own program gives the stresses. Our own scripts fit the elastic constants to them, and apply the published formulas."}, "values": {"longitudinal_sound_speed_of_a_polycrystal_in_km/s": 5.32, "shear_sound_speed_of_a_polycrystal_in_km/s": 2.68, "Debye_mean_of_the_sound_speeds_in_km/s": 3.01, "highest_sound_speed_in_any_direction_in_km/s": 5.38, "lowest_sound_speed_in_any_direction_in_km/s": 2.55, "acoustic_impedance_of_a_polycrystal_in_MRayl": 41.7, "Debye_temperature_from_the_elastic_constants_in_K": 375, "least_lattice_thermal_conductivity_at_300_K_by_Cahill's_model_in_W/(m_K)": 0.93, "lattice_thermal_conductivity_at_300_K_by_Slack's_formula_in_W/(m_K)": 13.3}, "structure": {"cell": {"a": 4.774}, "sites": [["Cd", "4a", 0, 0, 0], ["O", "4b", 0.5, 0.5, 0.5]], "relaxed_in": "LAK", "starting_structure": "a measured one from the Crystallography Open Database"}, "notes_on_the_results": {"notes": ["Sound, from the elastic constants by VASP's LAK: in a polycrystal 5.32 km/s lengthwise and 2.68 in shear, from a bulk modulus of 147 GPa, a shear modulus of 56.5 GPa and a density of 7.84 g/cm³. Its acoustic impedance is 41.7 MRayl.", "The three waves' speeds in km/s are 5.23, 2.78 and 2.78 along a. Over all directions they range from 2.55 to 5.38.", "Debye temperature: 375 K, from a mean speed of 3.01 km/s, which is over the single crystal's directions and weights the slowest waves most.", "Cahill's model gives 0.93 W/(m K) at 300 K for the conductivity that its lattice would have as a glass, which is roughly the least that it could have.", "Slack's formula gives 13 W/(m K) at 300 K, for 2 atoms in the primitive cell and a Grüneisen parameter of 1.97, which is only guessed from Poisson's ratio, 0.33. No scattering of phonons was calculated."]}, "run_times": {"this_calculation": ["The learned potential PET-OMat, finite-difference Hessian to precondition DFT's relaxation, 2 runs (2 atoms): 1 s each on 4 vCPUs (AMD EPYC).", "VASP, LAK relaxation in a fixed cell for the elastic constants, 2 runs (2 atoms, 24×24×24 k-mesh, 1 step): 2.4 to 2.6 min each on 16 vCPUs (AMD EPYC).", "Together these used 81 vCPU-minutes."]}}